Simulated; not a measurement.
{"formula": "HgCd2O3", "space_group": "R-3m", "property": "dielectric response", "method": {"name": "r²SCAN perturbation theory, at 0 K", "program": "dft", "known_error": "In our tests against measurements, in r²SCAN, electronic permittivities of main-group and closed-shell compounds were typically 4% too high (65 crystals), and static ones under 20 were 4% off (85, mostly measured at room temperature)."}, "notes": ["In our tests on crystals that have gaps under 1.5 eV and no Pb or Bi, the electronic permittivity was up to 40% off.", "The indices and the reflectance, at normal incidence, hold well below the gap and above the vibrations, and the polarisability is by Clausius and Mossotti's relation. A single permittivity is a mean over directions, and the single index and the reflectance follow from the mean electronic permittivity. The principal indices are listed lowest first, and the birefringence is their spread.", "Tensors have x along a and y in the plane of a and b, and a Born tensor is that of the atom at its site's listed position, with a row for each direction of the field. An element's sites are numbered in the structure's order.", "The listed frequencies are harmonic, at Γ and transverse, with each degenerate set given once. Stability away from Γ wasn't calculated.", "The values leave out spin–orbit coupling.", "The remaining notes are on the crystal's structure and ground state.", "The gap of an oxide of Zn, Cd, In or tetravalent Sn in r²SCAN is often half the real one."], "structure": {"cell": {"a": 3.42, "c": 26.828}, "sites": [["Hg", "3a", 0, 0, 0], ["Cd", "6c", 0, 0, 0.216], ["O", "3b", 0, 0, 0.5], ["O", "6c", 0, 0, 0.0736]], "relaxed_in": "r²SCAN", "starting_structure": "a calculated one from the Alexandria database"}, "values": {"static_permittivity": 12.1, "electronic_permittivity": 5.72, "ionic_permittivity": 6.34, "refractive_index": 2.39, "principal_refractive_indices": [2.324, 2.324, 2.523], "birefringence": 0.199, "reflectance_below_the_gap": 0.168, "electronic_polarisability_Å3_per_formula_unit": 13.2, "static_permittivity_tensor": [[11.8, 0, 0], [0, 11.8, 0], [0, 0, 12.6]], "electronic_permittivity_tensor": [[5.4, 0, 0], [0, 5.4, 0], [0, 0, 6.36]], "born_charges_e": [{"site": "Hg", "mean": 1.27, "tensor": [[0.44, 0, 0], [0, 0.44, 0], [0, 0, 2.92]]}, {"site": "Cd", "mean": 2.54, "tensor": [[2.46, 0, 0], [0, 2.46, 0], [0, 0, 2.71]]}, {"site": "O1", "mean": -2.57}, {"site": "O2", "mean": -1.89, "tensor": [[-1.39, 0, 0], [0, -1.39, 0], [0, 0, -2.88]]}], "infrared_active_frequencies_cm-1": [71, 157, 220, 296, 360, 659], "permittivity_that_each_adds": [0.02, 0.61, 2.41, 1.83, 1.17, 0.29], "other_optical_frequencies_cm-1": [67, 181, 247, 640], "highest_polar_longitudinal_frequency_cm-1": 714}, "ground_state": {"method": "r²SCAN", "program": "dft", "energy_above_hull_meV_per_atom": 7, "magnetic_order": "none"}, "notes_on_the_results": {"notes": ["Of the 6.34 that the ions add to the mean permittivity, 2.41 comes from the vibration at 220 cm⁻¹ (kinetic energy 95% O), 1.83 from that at 296 cm⁻¹ (90% O) and 1.17 from that at 360 cm⁻¹ (94% O). The lowest vibration that adds 0.1 or more is at 157 cm⁻¹ (49% Cd and 46% Hg), and adds 0.61. The polar vibrations' mean frequency, weighted by what each adds and taken over inverse squares, is 245 cm⁻¹.", "The lowest optical vibration's kinetic energy is 84% Cd and 16% O, and the highest one's 90% O.", "The structure's symmetry forbids piezoelectricity."]}, "run_times": {"this_property": ["r²SCAN DFPT Γ-point phonons, permittivity and Born charges with their ground state (6 atoms, 512 k-points, 2,048-point k-mesh for the field's response in a reduced basis): 15 min on 16 vCPUs (Intel Xeon)."]}}